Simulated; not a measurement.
{"property": "adsorption energy", "adsorbate": "Sn(OtBu)4", "adsorbate_name": "tetrakis(tert-butoxo)tin", "adsorbate_formula": "C16H36O4Sn", "surface": "bare Cu(111)", "series": ["Adsorption of compounds of Sn on bare Cu(111), changing the ligands", "Adsorption of the compounds M(OtBu)4 on bare Cu(111), changing the central atom M", "Adsorption of Sn(OtBu)4 on the metals, nitrides and oxides that meet in selective deposition, changing the surface"], "definition": "The energy of the slab with one adsorbate, less those of the relaxed clean slab and the free adsorbate, so that a negative one means binding. It has no zero-point, thermal or spin–orbit term.", "method": "Plane-wave PAW DFT, with a dipole correction and Gaussian smearing of 0.2 eV, extrapolated to none. r²SCAN+rVV10 relaxed the slabs at a cutoff of 570 eV with a shifted 2×2 mesh, and their energies are single points with a shifted 3×3 mesh. rev-vdW-DF2 and vdW-DF2 each relaxed the lowest structure and its references again, with no search of its own (so a looser form may be lower in it) and with the slab scaled to its own lattice, at 510 eV (570 for vdW-DF2). The free adsorbate is in a box, at Γ with 0.01 eV of smearing, relaxed from a conformer that the learned potential OrbMol chose. The DFT code's cutoffs are the middle of a smooth edge, and its single points have its search for lower electronic states. The slab's runs have no spin.", "slab": "The slab was cut from the bulk crystal, with 4 atomic layers. The lowest 2 are held at the bulk's places. Its pattern was then repeated in a wider cell. Its cell has 108 Cu, and one adsorbate on one side, which is 0.67 per nm².", "search": "The learned potential PET-MAD with D3 and another learned potential proposed poses from 240 starts and 48 further moves. DFT took a few steps in 13 trials, and went on to relax 7. The search was for the whole molecule, and didn't look for its reactions, whose products may lie much lower. Starts were put in contact, so a barrier may lie between the gas and a structure here.", "known_errors": "Against 16 measured energies of NH₃ and small organic molecules on Cu, Ag, Au and Pt, r²SCAN+rVV10 failed our check. It missed them by 0.22 eV on average (31% of their mean), always binding too strongly, and changes between like cases by 0.22 eV (42%). The other methods' errors in the energies were 11% in rev-vdW-DF2, 34% in vdW-DF2 and 55% in RPBE (4 cases). None of those adsorbates had Sn. Against the RPA on its own structures, on Cu, Ru, Mo and TiN, r²SCAN+rVV10 bound molecules more strongly by 0.42 eV on average (44%, in 38 cases), and atoms and radicals by 0.45 eV (12%, in 17). rev-vdW-DF2 did so by 21% and 13%. In 70 random cases, two searches that were at least as thorough as this one differed by over 0.05 eV in five (by up to 1.2 eV, or about 50%), and in a sixth only one of them found a minimum with the molecule whole. So a lower structure is missed in a few per cent or more. In 25 cases, 1.3 to 2 times the area moved the energy by 0.02 eV on average (1%), and 0.19 at most. On ten metallic faces two more held layers moved CO's and O's energies by 0.06 eV on average (2%), and by 0.13 at most.", "doubts": ["Some of these results are doubtful; see the notes after them."], "adsorption_energy_eV": {"r²SCAN+rVV10": -2.29, "rev-vdW-DF2": -1.71, "vdW-DF2": null}, "why_null": {"vdW-DF2": "It didn't keep this form in that functional. It is split into C8H18O2Sn (bonded to the surface's Cu) and 2 × C4H9O (bonded to the surface's Cu). Within the adsorbate 2 Sn–O bonds opened."}, "agreement": "The 2 functionals agree on the sign. They span 0.58 eV, or 25% of r²SCAN+rVV10's value.", "lower_product_from_another_start": {"about": "So in r²SCAN+rVV10 the whole adsorbate is at best metastable. The barrier to this wasn't calculated and may be high, and other products may lie lower.", "binding": "It is split into C12H27O3Sn (bonded to the surface's Cu) and C4H9O (bonded to the surface's Cu). Within the adsorbate 1 Sn–O bond opened.", "energy_from_the_same_zero_eV": {"r²SCAN+rVV10": -3.41, "rev-vdW-DF2": -2.78, "vdW-DF2": -2.19}}, "in_r²SCAN+rVV10": {"geometry": {"about": "A bond here is a distance within 0.4 Å of the sum of two covalent radii, or 0.3 Å with H.", "binding": "Its Sn is bonded to 1 Cu of the surface; 2 of its O are each bonded to 1 Cu of the surface.", "bonds_to_the_surface": {"adsorbate Sn (which had bonds to 4 O) to surface Cu": {"ang": [2.52], "bond_index_ICOBI": [0.34]}, "adsorbate O (which had bonds to 1 C and 1 Sn) to surface Cu": {"ang": [1.99, 1.99], "bond_index_ICOBI": [0.23, 0.23]}}, "height_of_its_lowest_O_over_the_outermost_Cu_ang": 2.2, "its_most_changed_bonds_free_and_adsorbed_ang": {"Sn–O": [[1.96, 2.337], [1.96, 2.329], [1.96, 1.992], [1.96, 1.992]], "C–O": [[1.442, 1.419], [1.442, 1.419], [1.442, 1.442], [1.442, 1.442]], "C–H": [[1.092, 1.107], [1.092, 1.105], [1.095, 1.106], [1.095, 1.105]]}, "largest_move_in_the_slab_but_for_H_ang": {"Cu": 0.25}, "shortest_distance_to_its_periodic_images_ang": 3.02}, "parts_of_the_energy_eV": {"straining_the_slab": 0.26, "straining_the_adsorbate": 3.67, "between_its_periodic_images_without_the_slab": -0.05, "joining_the_two_in_those_shapes": -6.17}, "rVV10's_term_within_the_whole_eV": -1.54, "bader_charges_e": {"net_on_the_adsorbate's_atoms": -0.76, "at_its_closest_bonds_before_and_after": {"adsorbate Sn (which had bonds to 4 O)": [2.42, 1.79], "adsorbate O (which had bonds to 1 C and 1 Sn)": [-1.17, -1.15], "surface Cu": [-0.03, -0.14]}}, "dipole_of_the_free_adsorbate_debye": 0.01, "work_function_clean_and_covered_eV": [4.94, 4.41], "d_band_centre_of_the_clean_site_from_the_fermi_level_eV": {"Cu": -2.6}, "other_relaxed_structures": [{"binding": "2 of its O are each bonded to 1 Cu of the surface; its Sn is bonded to 2 Cu of the surface.", "closest_bonds": ["adsorbate O (which had bonds to 1 C and 1 Sn) to surface Cu, 1.99 Å", "adsorbate O (which had bonds to 1 C and 1 Sn) to surface Cu, 2.00 Å"], "energy_from_the_same_zero_eV": -2.29}, {"binding": "Its Sn is bonded to 1 Cu of the surface; 3 of its O are each bonded to 1 Cu of the surface.", "closest_bonds": ["adsorbate Sn (which had bonds to 4 O) to surface Cu, 2.45 Å", "adsorbate O (which had bonds to 1 C and 1 Sn) to surface Cu, 2.02 Å"], "energy_from_the_same_zero_eV": -2.27}, {"binding": "Its Sn is bonded to 1 Cu of the surface; 3 of its O are each bonded to 1 Cu of the surface.", "closest_bonds": ["adsorbate Sn (which had bonds to 4 O) to surface Cu, 2.45 Å", "adsorbate O (which had bonds to 1 C and 1 Sn) to surface Cu, 2.02 Å"], "energy_from_the_same_zero_eV": -2.24}], "structure": {"about": "In Å, from the slab's nearest atom, with z along the outward normal.", "cell_ang": [[13.081, 0.0, 0.0], [-6.541, 11.329, 0.0], [0.0, 0.0, 30.0]], "adsorbate": ["Sn -2.22 1.29 2.25", "C 0.14 4.09 3.10", "C -1.24 3.92 3.71", "C -1.17 4.28 5.20", "C -2.24 4.85 3.03", "O -1.67 2.57 3.67", "H 0.44 5.14 3.06", "H 0.15 3.70 2.07", "H 0.88 3.53 3.67", "H -2.15 4.16 5.66", "H -0.47 3.61 5.71", "H -0.84 5.31 5.34", "H -1.87 5.88 2.99", "H -3.20 4.84 3.54", "H -2.42 4.53 1.99", "C -4.57 -1.52 3.09", "C -3.19 -1.35 3.72", "C -2.18 -2.28 3.03", "C -3.26 -1.71 5.20", "O -2.77 0.00 3.67", "H -4.86 -2.58 3.06", "H -4.57 -1.14 2.06", "H -5.31 -0.97 3.66", "H -2.55 -3.31 3.00", "H -1.23 -2.26 3.55", "H -2.00 -1.95 2.00", "H -3.58 -2.75 5.34", "H -2.28 -1.58 5.67", "H -3.97 -1.05 5.71", "C 0.40 0.23 4.33", "C 0.94 0.05 2.91", "C 1.43 -1.39 2.74", "C 2.11 1.00 2.70", "O -0.10 0.34 1.96", "H -0.44 -0.43 4.51", "H 0.04 1.25 4.48", "H 1.19 0.01 5.06", "H 2.13 -1.66 3.54", "H 0.61 -2.10 2.74", "H 1.98 -1.50 1.79", "H 2.61 0.77 1.74", "H 2.87 0.88 3.47", "H 1.78 2.03 2.68", "C -5.86 3.96 2.74", "C -5.37 2.53 2.92", "C -6.54 1.58 2.71", "C -4.83 2.35 4.34", "O -4.33 2.23 1.96", "H -6.42 4.07 1.80", "H -5.04 4.67 2.71", "H -6.55 4.24 3.54", "H -6.22 0.54 2.71", "H -7.31 1.71 3.48", "H -7.04 1.79 1.74", "H -3.99 3.02 4.52", "H -4.47 1.33 4.49", "H -5.62 2.57 5.06"], "nearest_atoms_of_the_slab": ["Cu 0.00 0.00 0.00", "Cu -4.45 2.54 0.00", "Cu 2.16 -1.28 -0.28", "Cu -6.61 3.81 -0.28", "Cu 2.16 1.28 -0.26", "Cu -6.62 1.26 -0.26", "Cu -2.23 -1.25 -0.25", "Cu -2.22 3.79 -0.25", "Cu -2.23 1.26 -0.27", "Cu -4.40 -0.01 -0.25", "Cu -0.04 2.54 -0.25", "Cu -0.04 5.05 -0.26", "Cu -4.41 -2.52 -0.26", "Cu 4.32 -0.01 -0.28", "Cu -8.77 2.54 -0.28", "Cu -2.22 6.31 -0.25", "Cu -2.23 -3.77 -0.26", "Cu -0.04 -2.53 -0.27", "Cu -4.40 5.06 -0.26", "Cu -6.59 6.31 -0.26", "Cu 2.14 3.80 -0.26", "Cu 2.14 -3.78 -0.26", "Cu -6.59 -1.26 -0.26", "Cu -8.78 5.06 -0.26", "Cu 4.33 -2.52 -0.26", "Cu 2.13 6.31 -0.25"]}}, "as_the_other_functionals_relaxed_it": {"rev-vdW-DF2": {"lattice_longer_by_percent": 1.3, "bond_from_its_Sn_to_Cu_ang": 2.57}}, "orbital_levels_from_the_vacuum_eV": {"about": "An empty level within 1.2 eV of the vacuum is left out.", "r²SCAN+rVV10": {"free_adsorbate": {"highest_filled": -6.38, "lowest_empty": -1.64}}}, "notes_on_the_results": {"doubts": ["It counts as whole, but has 2 Sn–O bonds stretched by over 18%, and so has gone part of the way to a reaction."]}, "runs_below": "They are those on the slab with its adsorbate, and any that ran out of memory. The references' had like inputs, and are left out with their warnings. The first steps were stopped after six on purpose, which the DFT code can call a failure.", "run_times": ["relaxations with a learned potential, and not DFT (165 atoms): 78 s on one shared H100.", "search for poses with the learned potential PET-MAD-S 1.6.0 and D3 (165 atoms): 2,995 s on 16 vCPUs (AMD EPYC).", "r²SCAN+rVV10 first steps from several poses in the DFT code, 4 runs (165 atoms): 1,664 to 3,465 s each on 8 vCPUs (AMD EPYC).", "r²SCAN+rVV10 relaxation, 7 runs (165 atoms): 197 to 3,489 s each on 8 vCPUs (AMD EPYC, Intel Xeon).", "r²SCAN+rVV10 single point, 6 runs (165 atoms): 486 to 983 s each on 16 vCPUs (AMD EPYC).", "rev-vdW-DF2 relaxation, 2 runs (165 atoms): 556 to 819 s each on 8 vCPUs (AMD EPYC).", "rev-vdW-DF2 single point, 2 runs (165 atoms): 65 to 73 s each on 32 vCPUs (AMD EPYC).", "run in the DFT code that needed more memory, 2 runs: 120 to 150 s each on 8 vCPUs (AMD EPYC).", "vdW-DF2 relaxation, 2 runs (165 atoms): 596 to 669 s each on 16 vCPUs (AMD EPYC).", "vdW-DF2 single point, 2 runs (165 atoms): 148 to 168 s each on 32 vCPUs (AMD EPYC, Intel Xeon)."]}